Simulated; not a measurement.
{"formula": "Ag7BiSe6", "space_group": "R3", "property": "Bader charges", "method": {"name": "r²SCAN, with Bader's analysis of the density", "program": "our DFT code", "known_error": "In our tests on over 100 crystals, our DFT code's and VASP's mean charges of an element differed by 0.01 e in the median, and by about 0.3 e at most, in perchlorates, where our DFT code's match a calculation with all the electrons."}, "notes": ["Sites are numbered by element in the order of the structure's list, and are given only where an element's atoms differ by 0.05 e or more.", "A Bader charge is not an oxidation state: in a salt it's usually smaller, and in an alloy it also counts how the atoms share the space.", "Our own script averages the atoms' charges, and gives any maximum of the density on a bond between two like atoms of a non-metal or metalloid to those atoms.", "Electrons between the atoms, as in an electride, count as an atom's unless the density has a maximum there.", "The values leave out spin–orbit coupling."], "structure": {"cell": {"a": 7.359, "c": 21.269}, "sites": [["Ag", "3a", 0, 0, 0], ["Ag", "9b", -0.007, 0.3435, 0.4482], ["Ag", "9b", 0.0984, 0.6759, 0.2008], ["Bi", "3a", 0, 0, 0.3179], ["Se", "9b", 0.0081, 0.6642, 0.0658], ["Se", "9b", 0.019, 0.4019, 0.5754]], "relaxed_in": "r²SCAN", "starting_structure": "a calculated one from the Alexandria database"}, "values": {"mean_charges_e": {"Ag": 0.34, "Bi": 1.16, "Se": -0.59}, "charges_of_unlike_sites_e": {"Ag1": 0.44, "Ag2": 0.33, "Ag3": 0.32}, "mean_basin_volumes_Å3": {"Ag": 20.2, "Bi": 22.9, "Se": 27.8}}, "ground_state": {"method": "r²SCAN", "program": "our DFT code", "energy_above_hull_meV_per_atom": 88, "magnetic_order": "none"}, "notes_on_the_results": {"notes": ["The remaining notes are on the crystal's structure and ground state.", "The ground state's Fermi level lies about 0.3 eV below a gap of about 1.0 eV, with 2 holes between them for every 14 atoms."]}, "run_times": {"this_property": ["Our DFT code, r²SCAN single point with Bader charges (14 atoms, 320 k-points): 22 s on 16 vCPUs (AMD EPYC)."]}}